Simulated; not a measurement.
{"formula": "FrHgF5", "space_group": "Imma", "property": "electric field gradients and quadrupole couplings", "method": {"name": "r²SCAN", "program": "dft", "known_error": "These runs use the DFT code's usual PAW data, as the ground state did."}, "notes": ["The gradients are for atoms at rest. Vzz is the tensor's principal value of largest size. A coupling is the size of eQVzz/h, for the isotope's tabulated quadrupole moment Q (Stone, IAEA, INDC(NDS)-0833, 2021). A site's number counts its element's sites in the structure's order.", "Spin–orbit coupling is left out, which can move the gradients at and beside Hg. In our tests it moved some heavy elements' by next to nothing, and Bi's in Bi₂Se₃ by over half.", "We haven't compared a gradient at Fr and Hg with measurement, so the known error doesn't cover it.", "The gradients are those of the magnetic state, whose order, uneven filling of the orbitals or slight distortion can give a site a gradient or an asymmetry that the structure's symmetry forbids. Where it makes a site's atoms differ, the largest is given. An NQR line leaves out the hyperfine field of that order, which would split it.", "The remaining notes are on the crystal's structure and ground state.", "Nearly all the compounds of Fr from which the hull is built are copies of like elements' compounds, so a missing competing phase is likelier than usual.", "Without a U, r²SCAN can turn an insulating oxide or halide with moments into a metal.", "r²SCAN can give a metal moments that are too large, or that the real one lacks, and can choose the wrong order."], "caution": "Some of these results are doubtful; see the notes after them.", "values": {"sites": {"Fr": {"Vzz_1e21_V_per_m2": -8.0, "asymmetry": 0.44}, "Hg": {"Vzz_1e21_V_per_m2": -29.8, "asymmetry": 0.05, "Vzz_axis": "at 89° to its shortest bond (to F)", "isotope": "201Hg", "quadrupole_coupling_size_MHz": 279, "highest_NQR_line_MHz": 140}, "F1": {"Vzz_1e21_V_per_m2": 8.9, "asymmetry": 0.1}, "F2": {"Vzz_1e21_V_per_m2": 28.1, "asymmetry": 0.04}, "F3": {"Vzz_1e21_V_per_m2": 28.8, "asymmetry": 0.04}}}, "structure": {"cell": {"a": 8.098, "b": 9.128, "c": 8.11}, "sites": [["Fr", "4e", 0, 0.25, 0.4541], ["Hg", "4a", 0, 0, 0], ["F", "4e", 0, 0.25, 0.082], ["F", "8f", 0.2403, 0, 0], ["F", "8h", 0, 0.0495, 0.767]], "relaxed_in": "r²SCAN", "starting_structure": "a guess, made by putting other elements into another crystal's structure, with its cell estimated from like compounds, by learned potentials and a fit to DFT's volumes"}, "ground_state": {"method": "r²SCAN", "program": "dft", "energy_above_hull_meV_per_atom": 3, "magnetic_order": "ferromagnetic", "kind_of_order_is_decided_in_this_method": false}, "notes_on_the_results": {"notes": ["Among the atoms of Hg, Vzz lies along 2 different directions.", "At Fr, F1, F2 and F3, a coarser mesh of k-points may change the gradient by up to a quarter, or by 0.04 × 10²¹ V/m² where it is small.", "The remaining notes are on the crystal's structure and ground state.", "The crystal's relaxation moved far from the starting structure.", "The magnetic order is undecided, since the lowest states are too close to rank with confidence."]}, "run_times": {"this_property": ["r²SCAN single point with electric field gradients (14 atoms, 9×9×9 k-mesh, spin-polarised): 47 s on 16 vCPUs (Intel Xeon).", "r²SCAN single point with electric field gradients on a coarser k-mesh as a check (14 atoms, 288 k-points, spin-polarised): 5.1 min on 4 vCPUs (Intel Xeon).", "Together these used 33 vCPU-minutes."]}}